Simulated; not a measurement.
{"formula": "NaAgRuCl6", "space_group": "P-31c", "property": "magnetic ordering temperature, exchange couplings and magnons", "method": {"name": "r²SCAN fit to collinear orders' energies, with a classical Monte Carlo", "program": "The DFT code and UppASD 6.0.2", "known_error": "On insulators in our tests, it came within a quarter of the measured ordering temperature for 8 of 17, and was mostly too high."}, "notes": ["These values belong to the calculated collinear order, which may well not be the real one, and another order would have others.", "The couplings are from the energies of collinear orders, with the relaxed crystal held. 9 runs were made, in cells of up to 36 atoms. The k-meshes have 24 to 48 points. The order's distortion, which is averaged out of the structure, is left out of these runs too. It lowers the calculated order, so the model can understate that order's stability and its ordering temperature.", "The Curie–Weiss temperature is much rougher than an ordering temperature, and can have the wrong sign where couplings compete.", "With the same couplings, quantum spins S would have mean-field and Curie–Weiss temperatures (S + 1)/S times as large as these classical ones.", "The remaining notes are on the crystal's structure and ground state.", "r²SCAN can choose the wrong magnetic order, or give one to a crystal that really has none."], "caution": "Some of these results are doubtful; see the notes after them.", "values": {"neel_temperature_K": null}, "structure": {"cell": {"a": 6.558, "c": 11.309}, "sites": [["Na", "2c", "1/3", "2/3", 0.25], ["Ag", "2b", 0, 0, 0], ["Ru", "2d", "2/3", "1/3", 0.25], ["Cl", "12i", 0.0437, 0.374, 0.629]], "relaxed_in": "r²SCAN", "starting_structure": "a calculated one from the Alexandria database"}, "ground_state": {"method": "r²SCAN", "program": "dft", "energy_above_hull_meV_per_atom": 19, "magnetic_order": "antiferromagnetic", "kind_of_order_is_decided_in_this_method": false}, "notes_on_the_results": {"notes": ["Those differ slightly, which adds to the error of any difference between the runs, and can by itself fail a check.", "The fit is too poor for any of the figures below to be given as a value. Such a misfit comes from couplings of more than two spins, from orbitals that are filled differently in different orders, or from longer couplings than could be fitted.", "They are fitted to E = −Σ J e·e over pairs of unit vectors, so a positive J favours parallel spins. There are 2 couplings, out to 6.8 Å, which take in those of longer bonds. Of the couplings, 1 is too small to tell from none, and taken as none. The fit misses the energies by 2.1 meV per spin, where those energies span 5.9 meV per spin. The spins are Ru 2.0 μB, by the orders' net moments.", "The chief couplings in meV, each with the first atom's number of such neighbours: Ru–Ru −0.71 (6 at 6.56 Å).", "All of one atom's couplings add up to: Ru −4.24 meV.", "Cooled in UppASD, the model ends in a spiral or canted state, 3.2 meV per spin below this order. In that state the Ru–Ru pairs at 6.56 Å that are parallel in this order have a mean cosine of −0.50. The gain is under twice what the fit misses its own energies by, so it doesn't show which state is really lower.", "In a classical Monte Carlo (UppASD) the cooled state orders at 2.6 K, against 8.2 K in mean field. That state isn't the collinear order that was calculated. In one direction its order has next to no stiffness, since its layers or chains are hardly coupled or since couplings cancel, and a lone layer or chain of such spins never quite orders. So the Monte Carlo's figure is only an estimate: the temperature at which the order spreads across the finite sample that was simulated, or across one of its layers. Whether and where the real crystal orders would depend on its anisotropy and on quantum fluctuations, which are left out. The Curie–Weiss temperature is −16 K for these classical spins.", "The remaining notes are on the crystal's structure and ground state.", "The magnetic order is undecided, since the lowest states are too close to rank with confidence.", "A distortion to a lower symmetry strains the crystal by up to 0.5% and shifts atoms by up to 0.04 Å, which is averaged out in the structure that is given.", "Without a U, the gap in r²SCAN of a compound with moments on an open d shell can be several times too narrow.", "The ground state leaves out spin–orbit coupling, which is strong on Ru, and can change or remove the moments, and with them the order and any gap."]}, "run_times": {"this_property": ["r²SCAN single point, 2 runs (18 atoms, 48 k-points, spin-polarised): 80 to 96 s each on 4 vCPUs (Intel Xeon).", "r²SCAN single point, 7 runs (36 atoms, spin-polarised): from 16 s (48 k-points) to 74 s (24 k-points) on 16 vCPUs (Intel Xeon), summing to 4.1 min.", "UppASD, classical Heisenberg Monte Carlo temperature scan with the model's ground state (2 spins and 6 couplings per cell, supercells of some thousands of spins): 54 s on 16 vCPUs (Intel Xeon).", "Together these used 91 vCPU-minutes."]}}